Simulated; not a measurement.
{"formula": "MnSe2", "space_group": "Pa-3", "property": "relaxed structure and ground state", "method": {"name": "HSEsol", "program": "dft", "in_general": "The crystal is relaxed with density functional theory in a plane-wave PAW code, using HSEsol, a hybrid of PBEsol with a quarter of exact exchange at short range, with spin. DFT starts from a learned potential's guess (PET-MAD or PET-OMat) where that lies near the starting structure, and from the starting structure too where the guess goes far. A few collinear magnetic orders are tried wherever a moment survives, and the relaxation keeps the starting symmetry unless such an order lowers it. All this is at 0 K, for perfectly ordered crystals, without zero-point energy, spin–orbit coupling, a Hubbard U or long-range dispersion forces. Here r²SCAN relaxes each crystal first and searches its magnetic orders. HSEsol then relaxes it again on a coarser k-mesh, and its energy is corrected to the usual mesh by the change that r²SCAN shows between the two. In HSE06, where we tested it, that leaves an error of about 2 meV per atom in an insulator, and up to 20 in a metal. Where both functionals give a crystal no moments and a gap of over 0.15 eV, and r²SCAN shows that the coarser mesh displaces its structure, that is corrected in the same way.", "caveats": ["HSEsol keeps HSE06's screening length, which HSE06's authors chose partly by its agreement with 13 solids' measured band gaps, and this crystal may have been among them."]}, "structure": {"cell": {"a": 6.367}, "sites": [["Mn", "4a", 0, 0, 0], ["Se", "8c", 0.3932, 0.3932, 0.3932]], "relaxed_in": "HSEsol", "starting_structure": "a measured one from the Crystallography Open Database", "before_relaxation": {"space_group": "Pa-3", "cell": {"a": 6.417}, "sites": [["Mn", "4a", 0, 0, 0], ["Se", "8c", 0.393, 0.393, 0.393]]}}, "values": {"volume_Å3_per_atom": 21.51, "density_g_per_cm3": 5.48, "formation_energy_eV_per_atom": -0.73, "band_gap_eV": 1.56, "least_direct_gap_eV": 1.84, "magnetic_order": "antiferromagnetic", "net_spin_moment_μB_per_formula_unit": 0.0, "largest_atomic_spin_moment_μB": 4.43}, "measured": ["Measured at an unlisted temperature: a = 6.417 Å (Elliott, Journal of the American Chemical Society, 1937; COD 1010097). Cells that old were often given in kX units, and so may be 0.2% too short. The relaxed volume is 2.3% smaller. In the measured cell, the relaxed fractional coordinates put every atom within 0.01 Å of its measured place."], "notes_on_the_results": {"notes": ["Relaxed MnSe₂: space group Pa-3, 12 atoms in the primitive cell, 21.51 Å³ per atom, 5.48 g/cm³", "Neighbours: Mn has 6 Se at 2.68 Å [MnSe₆ octahedron, angles 86 to 94°]. Se has 1 Se at 2.36 Å and 3 Mn at 2.68 Å.", "DFT ends in this structure both from the starting structure and from a learned potential's guess.", "Formation energy: −0.730 eV per atom, from antiferromagnetic δ-Mn (space group Im-3m, not its usual form) and trigonal Se (space group P3_121).", "Magnetism: antiferromagnetic, with no net moment. Spins are opposed in 2/3 of the Mn–Mn pairs at 4.50 Å and in 1/3 at 6.37 Å. The moments within atomic spheres, whose radii are about 0.4 of each atom's shortest bond and so grow with it, are Mn ±4.43 μB. r²SCAN searched the magnetic orders from seven collinear starts, and its best with opposed spins was then relaxed in HSEsol, as were parallel spins. In HSEsol it lies 74 meV per Mn below them. In r²SCAN itself, the best order with opposed spins lies 103 meV per Mn below parallel spins.", "r²SCAN had relaxed the crystal to 21.91 Å³ per atom.", "Band gap (HSEsol): 1.56 eV, indirect. The least direct gap is 1.84 eV. That is in the zone of the magnetic cell, which is twice as large as the crystal's primitive cell and folds its bands. On this structure r²SCAN's gap is 0.77 eV, and its least direct gap is 1.03 eV."]}, "run_times": {"this_calculation": ["r²SCAN single point, 15 runs (spin-polarised): from 5 s (12 atoms, 32 k-points) to 21 s (24 atoms, 16 k-points) on 4 vCPUs (AMD EPYC), summing to 2.6 min.", "r²SCAN single point, 25 runs (spin-polarised): from 4 s (24 atoms, 3×3×3 k-mesh, light settings) to 72 s (24 atoms, 216 k-points) on 16 vCPUs, summing to 6.8 min.", "r²SCAN relaxation, 10 runs (spin-polarised): from 6 s (12 atoms, 5×5×5 k-mesh, 4 steps) to 3.0 min (24 atoms, 72 k-points, 8 steps) on 16 vCPUs, summing to 8.8 min.", "r²SCAN relaxation (12 atoms, 54 k-points, spin-polarised, 4 steps): 16 s on 4 vCPUs (AMD EPYC).", "HSEsol single point, 2 runs (24 atoms, 16 k-points, spin-polarised): 4.8 to 5.8 min each on 32 vCPUs (AMD EPYC).", "HSEsol single point, 2 runs (12 atoms, 32 k-points, spin-polarised): 51 s to 2.0 min each on 16 vCPUs.", "PBEsol+U single point, 3 runs (spin-polarised): from 6 s (12 atoms, 3×3×3 k-mesh) to 13 s (24 atoms, 8 k-points) on 4 vCPUs (AMD EPYC), summing to 26 s.", "PBEsol+U search for the lowest filling of the orbitals (12 atoms, 3×3×3 k-mesh, spin-polarised, light settings): 12 s on 4 vCPUs (AMD EPYC).", "HSEsol relaxation (24 atoms, 16 k-points, spin-polarised, 4 steps): 12 min on 32 vCPUs (AMD EPYC).", "HSEsol relaxation (12 atoms, 32 k-points, spin-polarised, 4 steps): 3.9 min on 16 vCPUs (Intel Xeon).", "r²SCAN single point with band energies, 2 runs (24 atoms, 64 k-points, spin-polarised): 58 s (bands at 40 k-points) and 64 s (bands at 70 k-points) on 16 vCPUs (AMD EPYC).", "HSEsol single point with band energies (24 atoms, 18 k-points, bands at 6 k-points, spin-polarised): 8.1 min on 32 vCPUs (AMD EPYC).", "Together these used 23 vCPU-hours."]}}